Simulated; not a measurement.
{"formula": "Yb2Ge", "space_group": "Pnma", "property": "electric field gradients and quadrupole couplings", "method": {"name": "r²SCAN", "program": "dft", "known_error": "In our tests on 74 crystals, 83 quadrupole couplings of various elements lay typically 10% from the measured ones, and within 25% four times in five, though small ones can be far off."}, "notes": ["The gradients are for atoms at rest. Vzz is the tensor's principal value of largest size. A coupling is the size of eQVzz/h, for the isotope's tabulated quadrupole moment Q (Stone, IAEA, INDC(NDS)-0833, 2021). A site's number counts its element's sites in the structure's order.", "Spin–orbit coupling is left out, which can move the gradients at and beside Yb. In our tests it moved some heavy elements' by next to nothing, and Bi's in Bi₂Se₃ by over half.", "The remaining notes are on the crystal's structure and ground state.", "r²SCAN binds trivalent Yb too weakly, by about 0.6 eV for each Yb atom beyond its usual error, and divalent YbCl₂ by 0.4, in our tests against measurement. It also puts Yb's filled 4f levels too high, which narrows the gap of a compound of divalent Yb or closes it."], "caution": "Some of these results are doubtful; see the notes after them.", "structure": {"cell": {"a": 7.314, "b": 4.703, "c": 8.976}, "sites": [["Yb", "4c", 0.0246, 0.25, 0.1816], ["Yb", "4c", 0.1543, 0.25, 0.5725], ["Ge", "4c", 0.2463, 0.25, 0.8907]], "relaxed_in": "r²SCAN", "starting_structure": "a measured one from the Crystallography Open Database"}, "values": {"sites": {"Yb1": {"Vzz_1e21_V_per_m2": null}, "Yb2": {"Vzz_1e21_V_per_m2": null}, "Ge": {"Vzz_1e21_V_per_m2": 1.61, "asymmetry": 0.51, "Vzz_axis": "at 57° to its shortest bond (to Yb)", "isotope": "73Ge", "quadrupole_coupling_size_MHz": 7.61, "highest_NQR_line_MHz": 1.24}}}, "ground_state": {"method": "r²SCAN", "program": "dft", "energy_above_hull_meV_per_atom": 0, "magnetic_order": "none"}, "notes_on_the_results": {"notes": ["In 10²¹ V/m², Vzz comes out as +4.85 (asymmetry 0.43) at Yb1 and +7.44 (asymmetry 0.19) at Yb2. That isn't given as a value, since the f shell may be partly filled, and this calculation can't be relied on for which of its orbitals are filled.", "By Löwdin's projections, Ge's p orbital along the axis of Vzz holds 1.04 electrons, and the two across it 1.05 each on average. These counts move charge from anions to cations, so they compare only between sites with like neighbours, and to about 0.03 electron. In our tests an imbalance of under 0.2 electron followed the gradient poorly.", "The remaining notes are on the crystal's structure and ground state.", "Its volume ends 6% smaller than in the measured structure from which it began, which is beyond the usual error.", "Learned potentials relaxed some other structures of this formula and put them higher, and DFT didn't calculate them, so one may still be lower.", "Spin–orbit coupling takes the ground state's density of states at the Fermi level from 0.42 to 3.97 per eV per atom. So large a change may come from a sharp peak, and is then unreliable."]}, "run_times": {"this_property": ["r²SCAN single point with electric field gradients, 2 runs (12 atoms): 29 s (280 k-points) and 43 s (600 k-points) on 16 vCPUs (AMD EPYC).", "r²SCAN single point (12 atoms, 280 k-points): 36 s on 16 vCPUs (AMD EPYC).", "Together these used 29 vCPU-minutes."]}}